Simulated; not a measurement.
{"material": "amorphous La₀.₇B₀.₃O₁.₀₉N₀.₂₇ on 4H-SiC", "family": "amorphous insulators on GaN and silicon carbide", "design": {"channel": "4H-SiC", "host": "La", "guest": "B", "share": 0.3, "nitrogen": 0.2}, "what": "one periodic stack of amorphous La₀.₇B₀.₃O₁.₀₉N₀.₂₇ and 4H-SiC(0001), with two interfaces", "formula": "La28B12C120H24N12O54Si120", "method": "Quenched from the melt with the learned potential PET-MAD, and partly relaxed in r²SCAN with the channel's inner planes held. The barriers use this stack's line-up, HSE06 edges for the channel, and dielectric-dependent PBE0 edges for the vibrating glass. The channel is two mirrored halves, whose backs are capped with hydrogen and face each other across a gap.", "check_against_measurements": {"summary": "Barriers for holes were compared with 18 photoemission values from three groups, mostly of simple oxides on GaN. A change of insulator within one group's values was 0.63 eV off, against 1.03 eV for predicting no change, but among the metal oxides alone it was hardly better than predicting no change. Barriers for electrons failed the same check (1.6 eV off, no better than no change), and oxynitrides, the interface's own dipole and the other properties are unchecked.", "properties": {"barrier for holes": {"bar": "missed, with an error in a change of 0.63 eV, where 0.5 was allowed and predicting no change gives 1.03", "least_change_taken_as_resolved": "0.65 eV"}}, "failed": {"barrier for electrons": "an error in a change of 1.63 eV, against a bar of 0.50 and 1.60 for predicting no change"}}, "known_limit": "Against 12 measured cases on GaN and SiC, ten of this method's conduction edges were within about 0.8 eV, as often high as low. MgO's was about 3 eV too low, and that of an oxide of Al and Ti 1.5 eV too high. So a change in the barrier for electrons between insulators was no better than predicting none.", "caveats": ["By our own rule, a cell is partly crystallised if its cations' strongest Bragg peak is over half a perfect crystal's. Glassy ones have 0.15 to 0.4 of it, and some lie between.", "The hybrid's gaps of these glasses can miss those of real films by about 2 eV either way. Silica's is 9.9 eV against a measured 8.9 (Afanas'ev and Stesmans, 2000), and MgO's barriers on GaN are 2.3 eV for holes and 0.1 for electrons, against a measured 1.2 and 2.8 (Supardan and colleagues, 2019)."], "quench_ps": 13.8, "partly_crystallised": false, "strongest_bragg_peak_of_the_cations": 0.234, "barriers_ev": {"electrons": 0.065, "holes": 1.196}, "r2scan_gap_at_one_k_point_ev": 1.398, "largest_force_left_ev_angstrom": 0.032, "structure_from_learned_potential": {"lattice_angstrom": [[9.228, 5.328, 0.0], [-9.228, 5.328, 0.0], [0.0, 0.0, 46.216]], "sites_fractional": [["Si", 0.9916, 0.4926, 0.5933], ["Si", 0.1589, 0.8237, 0.5941], ["Si", 0.0029, 0.9974, 0.5982], ["Si", 0.1685, 0.3331, 0.5937], ["Si", 0.338, 0.6673, 0.5955], ["Si", 0.3446, 0.1815, 0.595], ["Si", 0.5325, 0.5112, 0.5917], ["Si", 0.6694, 0.8418, 0.5929], ["Si", 0.4926, 0.9991, 0.5944], ["Si", 0.6671, 0.334, 0.5819], ["Si", 0.8065, 0.651, 0.5927], ["Si", 0.8348, 0.1623, 0.5947], ["C", 0.1656, 0.6597, 0.5807], ["C", 0.3278, 0.0005, 0.581], ["C", 0.1691, 0.1666, 0.5811], ["C", 0.3445, 0.5014, 0.5823], ["C", 0.498, 0.8363, 0.5802], ["C", 0.5032, 0.3368, 0.5761], ["C", 0.6681, 0.6807, 0.5756], ["C", 0.8393, 0.0028, 0.5798], ["C", 0.6657, 0.1645, 0.5804], ["C", 0.8336, 0.5017, 0.5774], ["C", 0.9907, 0.8241, 0.5821], ["C", 0.9991, 0.3312, 0.58], ["Si", 0.167, 0.6655, 0.5393], ["Si", 0.3314, 0.9996, 0.5395], ["Si", 0.1662, 0.1656, 0.5398], ["Si", 0.3362, 0.5007, 0.5396], ["Si", 0.4989, 0.8334, 0.5391], ["Si", 0.4987, 0.3336, 0.5364], ["Si", 0.6672, 0.67, 0.5368], ["Si", 0.8358, 0.0006, 0.5393], ["Si", 0.6664, 0.1648, 0.5379], ["Si", 0.8348, 0.5021, 0.5369], ["Si", 0.9974, 0.832, 0.5399], ["Si", 0.0001, 0.3322, 0.5389], ["C", 0.1667, 0.5, 0.525], ["C", 0.3333, 0.8333, 0.525], ["C", 0.1667, 1.0, 0.525], ["C", 0.3333, 0.3333, 0.525], ["C", 0.5, 0.6667, 0.525], ["C", 0.5, 0.1667, 0.525], ["C", 0.6667, 0.5, 0.525], ["C", 0.8333, 0.8333, 0.525], ["C", 0.6667, 1.0, 0.525], ["C", 0.8333, 0.3333, 0.525], ["C", 0.0, 0.6667, 0.525], ["C", 0.0, 0.1667, 0.525], ["Si", 0.1667, 0.5, 0.484], ["Si", 0.3333, 0.8333, 0.484], ["Si", 0.1667, 1.0, 0.484], ["Si", 0.3333, 0.3333, 0.484], ["Si", 0.5, 0.6667, 0.484], ["Si", 0.5, 0.1667, 0.484], ["Si", 0.6667, 0.5, 0.484], ["Si", 0.8333, 0.8333, 0.484], ["Si", 0.6667, 1.0, 0.484], ["Si", 0.8333, 0.3333, 0.484], ["Si", 0.0, 0.6667, 0.484], ["Si", 0.0, 0.1667, 0.484], ["C", 0.1667, 0.6667, 0.4704], ["C", 0.3333, 0.0, 0.4704], ["C", 0.1667, 0.1667, 0.4704], ["C", 0.3333, 0.5, 0.4704], ["C", 0.5, 0.8333, 0.4704], ["C", 0.5, 0.3333, 0.4704], ["C", 0.6667, 0.6667, 0.4704], ["C", 0.8333, 0.0, 0.4704], ["C", 0.6667, 0.1667, 0.4704], ["C", 0.8333, 0.5, 0.4704], ["C", 0.0, 0.8333, 0.4704], ["C", 0.0, 0.3333, 0.4704], ["Si", 0.1667, 0.6667, 0.4295], ["Si", 0.3333, 0.0, 0.4295], ["Si", 0.1667, 0.1667, 0.4295], ["Si", 0.3333, 0.5, 0.4295], ["Si", 0.5, 0.8333, 0.4295], ["Si", 0.5, 0.3333, 0.4295], ["Si", 0.6667, 0.6667, 0.4295], ["Si", 0.8333, 0.0, 0.4295], ["Si", 0.6667, 0.1667, 0.4295], ["Si", 0.8333, 0.5, 0.4295], ["Si", 0.0, 0.8333, 0.4295], ["Si", 0.0, 0.3333, 0.4295], ["C", 1.0, 0.5, 0.416], ["C", 0.1667, 0.8333, 0.416], ["C", 0.0, 0.0, 0.416], ["C", 0.1667, 0.3333, 0.416], ["C", 0.3333, 0.6667, 0.416], ["C", 0.3333, 0.1667, 0.416], ["C", 0.5, 0.5, 0.416], ["C", 0.6667, 0.8333, 0.416], ["C", 0.5, 1.0, 0.416], ["C", 0.6667, 0.3333, 0.416], ["C", 0.8333, 0.6667, 0.416], ["C", 0.8333, 0.1667, 0.416], ["Si", 1.0, 0.5, 0.375], ["Si", 0.1667, 0.8333, 0.375], ["Si", 0.0, 0.0, 0.375], ["Si", 0.1667, 0.3333, 0.375], ["Si", 0.3333, 0.6667, 0.375], ["Si", 0.3333, 0.1667, 0.375], ["Si", 0.5, 0.5, 0.375], ["Si", 0.6667, 0.8333, 0.375], ["Si", 0.5, 1.0, 0.375], ["Si", 0.6667, 0.3333, 0.375], ["Si", 0.8333, 0.6667, 0.375], ["Si", 0.8333, 0.1667, 0.375], ["C", 0.1667, 0.6667, 0.3614], ["C", 0.3333, 0.0, 0.3614], ["C", 0.1667, 0.1667, 0.3614], ["C", 0.3333, 0.5, 0.3614], ["C", 0.5, 0.8333, 0.3614], ["C", 0.5, 0.3333, 0.3614], ["C", 0.6667, 0.6667, 0.3614], ["C", 0.8333, 0.0, 0.3614], ["C", 0.6667, 0.1667, 0.3614], ["C", 0.8333, 0.5, 0.3614], ["C", 0.0, 0.8333, 0.3614], ["C", 0.0, 0.3333, 0.3614], ["H", 0.1667, 0.6667, 0.3382], ["H", 0.3333, 0.0, 0.3382], ["H", 0.1667, 0.1667, 0.3382], ["H", 0.3333, 0.5, 0.3382], ["H", 0.5, 0.8333, 0.3382], ["H", 0.5, 0.3333, 0.3382], ["H", 0.6667, 0.6667, 0.3382], ["H", 0.8333, 0.0, 0.3382], ["H", 0.6667, 0.1667, 0.3382], ["H", 0.8333, 0.5, 0.3382], ["H", 0.0, 0.8333, 0.3382], ["H", 0.0, 0.3333, 0.3382], ["Si", 0.9985, 0.5003, 0.0052], ["Si", 0.1656, 0.8387, 0.9991], ["Si", 0.0068, 0.0098, 0.9992], ["Si", 0.1658, 0.3443, 0.0008], ["Si", 0.3329, 0.6699, 0.0001], ["Si", 0.3418, 0.1695, 0.9984], ["Si", 0.4958, 0.5026, 0.9959], ["Si", 0.6722, 0.8357, 0.9985], ["Si", 0.4998, 0.004, 0.9996], ["Si", 0.6711, 0.3327, 0.0006], ["Si", 0.8327, 0.6679, 0.9982], ["Si", 0.8347, 0.1664, 0.0012], ["C", 0.1667, 0.6709, 0.0139], ["C", 0.3333, 0.0008, 0.0136], ["C", 0.174, 0.1755, 0.0124], ["C", 0.3347, 0.5055, 0.0138], ["C", 0.5029, 0.8372, 0.0122], ["C", 0.5042, 0.3382, 0.0125], ["C", 0.6659, 0.6664, 0.0122], ["C", 0.8368, 0.0013, 0.0138], ["C", 0.6669, 0.1657, 0.0144], ["C", 0.8328, 0.5034, 0.0142], ["C", 0.9989, 0.8368, 0.0126], ["C", 0.9976, 0.3338, 0.0157], ["Si", 0.1667, 0.6675, 0.0549], ["Si", 0.3332, 0.0003, 0.0543], ["Si", 0.1686, 0.1683, 0.0538], ["Si", 0.3345, 0.501, 0.0542], ["Si", 0.5009, 0.8341, 0.0538], ["Si", 0.5004, 0.3346, 0.0535], ["Si", 0.6663, 0.6662, 0.0534], ["Si", 0.8338, 0.9994, 0.0543], ["Si", 0.666, 0.166, 0.0547], ["Si", 0.8329, 0.5008, 0.055], ["Si", 0.9994, 0.8341, 0.0538], ["Si", 0.9996, 0.3332, 0.0557], ["C", 0.1667, 0.5, 0.068], ["C", 0.3333, 0.8333, 0.068], ["C", 0.1667, 1.0, 0.068], ["C", 0.3333, 0.3333, 0.068], ["C", 0.5, 0.6667, 0.068], ["C", 0.5, 0.1667, 0.068], ["C", 0.6667, 0.5, 0.068], ["C", 0.8333, 0.8333, 0.068], ["C", 0.6667, 1.0, 0.068], ["C", 0.8333, 0.3333, 0.068], ["C", 0.0, 0.6667, 0.068], ["C", 0.0, 0.1667, 0.068], ["Si", 0.1667, 0.5, 0.109], ["Si", 0.3333, 0.8333, 0.109], ["Si", 0.1667, 1.0, 0.109], ["Si", 0.3333, 0.3333, 0.109], ["Si", 0.5, 0.6667, 0.109], ["Si", 0.5, 0.1667, 0.109], ["Si", 0.6667, 0.5, 0.109], ["Si", 0.8333, 0.8333, 0.109], ["Si", 0.6667, 1.0, 0.109], ["Si", 0.8333, 0.3333, 0.109], ["Si", 0.0, 0.6667, 0.109], ["Si", 0.0, 0.1667, 0.109], ["C", 0.1667, 0.6667, 0.1226], ["C", 0.3333, 0.0, 0.1226], ["C", 0.1667, 0.1667, 0.1226], ["C", 0.3333, 0.5, 0.1226], ["C", 0.5, 0.8333, 0.1226], ["C", 0.5, 0.3333, 0.1226], ["C", 0.6667, 0.6667, 0.1226], ["C", 0.8333, 0.0, 0.1226], ["C", 0.6667, 0.1667, 0.1226], ["C", 0.8333, 0.5, 0.1226], ["C", 0.0, 0.8333, 0.1226], ["C", 0.0, 0.3333, 0.1226], ["Si", 0.1667, 0.6667, 0.1635], ["Si", 0.3333, 0.0, 0.1635], ["Si", 0.1667, 0.1667, 0.1635], ["Si", 0.3333, 0.5, 0.1635], ["Si", 0.5, 0.8333, 0.1635], ["Si", 0.5, 0.3333, 0.1635], ["Si", 0.6667, 0.6667, 0.1635], ["Si", 0.8333, 0.0, 0.1635], ["Si", 0.6667, 0.1667, 0.1635], ["Si", 0.8333, 0.5, 0.1635], ["Si", 0.0, 0.8333, 0.1635], ["Si", 0.0, 0.3333, 0.1635], ["C", 1.0, 0.5, 0.1769], ["C", 0.1667, 0.8333, 0.1769], ["C", 0.0, 0.0, 0.1769], ["C", 0.1667, 0.3333, 0.1769], ["C", 0.3333, 0.6667, 0.1769], ["C", 0.3333, 0.1667, 0.1769], ["C", 0.5, 0.5, 0.1769], ["C", 0.6667, 0.8333, 0.1769], ["C", 0.5, 1.0, 0.1769], ["C", 0.6667, 0.3333, 0.1769], ["C", 0.8333, 0.6667, 0.1769], ["C", 0.8333, 0.1667, 0.1769], ["Si", 1.0, 0.5, 0.2179], ["Si", 0.1667, 0.8333, 0.2179], ["Si", 0.0, 0.0, 0.2179], ["Si", 0.1667, 0.3333, 0.2179], ["Si", 0.3333, 0.6667, 0.2179], ["Si", 0.3333, 0.1667, 0.2179], ["Si", 0.5, 0.5, 0.2179], ["Si", 0.6667, 0.8333, 0.2179], ["Si", 0.5, 1.0, 0.2179], ["Si", 0.6667, 0.3333, 0.2179], ["Si", 0.8333, 0.6667, 0.2179], ["Si", 0.8333, 0.1667, 0.2179], ["C", 0.1667, 0.6667, 0.2316], ["C", 0.3333, 0.0, 0.2316], ["C", 0.1667, 0.1667, 0.2316], ["C", 0.3333, 0.5, 0.2316], ["C", 0.5, 0.8333, 0.2316], ["C", 0.5, 0.3333, 0.2316], ["C", 0.6667, 0.6667, 0.2316], ["C", 0.8333, 0.0, 0.2316], ["C", 0.6667, 0.1667, 0.2316], ["C", 0.8333, 0.5, 0.2316], ["C", 0.0, 0.8333, 0.2316], ["C", 0.0, 0.3333, 0.2316], ["H", 0.1667, 0.6667, 0.2547], ["H", 0.3333, 0.0, 0.2547], ["H", 0.1667, 0.1667, 0.2547], ["H", 0.3333, 0.5, 0.2547], ["H", 0.5, 0.8333, 0.2547], ["H", 0.5, 0.3333, 0.2547], ["H", 0.6667, 0.6667, 0.2547], ["H", 0.8333, 0.0, 0.2547], ["H", 0.6667, 0.1667, 0.2547], ["H", 0.8333, 0.5, 0.2547], ["H", 0.0, 0.8333, 0.2547], ["H", 0.0, 0.3333, 0.2547], ["B", 0.5555, 0.7137, 0.7126], ["La", 0.7054, 0.8467, 0.8244], ["O", 0.2703, 0.4549, 0.8955], ["N", 0.3969, 0.2338, 0.6302], ["O", 0.1615, 0.5366, 0.8044], ["B", 0.7639, 0.9947, 0.6425], ["O", 0.1201, 0.057, 0.8983], ["O", 0.127, 0.3294, 0.7783], ["O", 0.8627, 0.4457, 0.914], ["La", 0.7007, 0.6072, 0.7603], ["O", 0.486, 0.1322, 0.9197], ["O", 0.5521, 0.6711, 0.6843], ["O", 0.5903, 0.8552, 0.7181], ["La", 0.8924, 0.8633, 0.9297], ["La", 0.6524, 0.2859, 0.6478], ["O", 0.9626, 0.5493, 0.7072], ["O", 0.2476, 0.3818, 0.8238], ["O", 0.4672, 0.7396, 0.8107], ["O", 0.7532, 0.4987, 0.6787], ["La", 0.2562, 0.9347, 0.8907], ["O", 0.0181, 0.7516, 0.9055], ["O", 0.2714, 0.2511, 0.6872], ["N", 0.6778, 0.854, 0.6298], ["La", 0.2404, 0.0181, 0.6565], ["O", 0.6557, 0.484, 0.8727], ["O", 0.1481, 0.3645, 0.9666], ["O", 0.0232, 0.2784, 0.905], ["O", 0.1537, 0.8046, 0.6291], ["La", 0.2495, 0.4215, 0.7291], ["B", 0.2129, 0.1519, 0.7096], ["La", 0.8735, 0.9778, 0.7351], ["La", 0.2204, 0.2579, 0.9363], ["O", 0.3185, 0.6752, 0.9651], ["La", 0.7588, 0.1928, 0.9273], ["O", 0.717, 0.8432, 0.7728], ["La", 0.0673, 0.1574, 0.8609], ["O", 0.7597, 0.6491, 0.8131], ["O", 0.7848, 0.9844, 0.6731], ["B", 0.8146, 0.4976, 0.7044], ["N", 0.3649, 0.1653, 0.9615], ["B", 0.628, 0.5958, 0.8789], ["O", 0.2865, 0.7425, 0.9053], ["B", 0.4482, 0.1234, 0.8266], ["O", 0.7299, 0.425, 0.7288], ["O", 0.8336, 0.7569, 0.7185], ["B", 0.1804, 0.4164, 0.8024], ["O", 0.9476, 0.4694, 0.6275], ["B", 0.6307, 0.1399, 0.7911], ["N", 0.0167, 0.6245, 0.7761], ["La", 0.924, 0.5665, 0.8731], ["La", 0.6286, 0.4413, 0.9335], ["O", 0.2763, 0.2002, 0.7364], ["N", 0.6649, 0.5499, 0.6216], ["O", 0.0805, 0.4683, 0.8709], ["O", 0.4995, 0.0235, 0.9635], ["B", 0.124, 0.4055, 0.892], ["La", 0.9135, 0.3625, 0.7479], ["La", 0.5042, 0.1828, 0.7333], ["La", 0.4751, 0.8243, 0.7652], ["O", 0.4917, 0.015, 0.6296], ["O", 0.2608, 0.8277, 0.6867], ["B", 0.6873, 0.9521, 0.8807], ["La", 0.3939, 0.4616, 0.6525], ["O", 0.8346, 0.6568, 0.9625], ["O", 0.1678, 0.3448, 0.6289], ["La", 0.1191, 0.8039, 0.7322], ["O", 0.8456, 0.1688, 0.9667], ["O", 0.3554, 0.9567, 0.7513], ["N", 0.6867, 0.1505, 0.7653], ["La", 0.0916, 0.6237, 0.9412], ["O", 0.5567, 0.8839, 0.867], ["N", 0.4809, 0.5014, 0.9591], ["O", 0.2231, 0.6163, 0.7548], ["N", 0.814, 0.1403, 0.6317], ["O", 0.2275, 0.4842, 0.6828], ["O", 0.6815, 0.8368, 0.9634], ["La", 0.1221, 0.6077, 0.662], ["O", 0.7036, 0.953, 0.9101], ["La", 0.7991, 0.7586, 0.6627], ["O", 0.0225, 0.0281, 0.964], ["La", 0.5001, 0.8839, 0.67], ["O", 0.0574, 0.9334, 0.7667], ["N", 0.5643, 0.1191, 0.8166], ["La", 0.5134, 0.4317, 0.8274], ["O", 0.672, 0.6645, 0.9048], ["O", 0.8134, 0.0186, 0.8639], ["N", 0.9951, 0.2416, 0.7204], ["O", 0.1518, 0.7676, 0.8496], ["B", 0.1327, 0.5986, 0.7787], ["La", 0.4865, 0.7173, 0.9303], ["O", 0.5046, 0.6168, 0.7353], ["La", 0.0152, 0.2033, 0.6674], ["N", 0.342, 0.1435, 0.8352], ["La", 0.0212, 0.7959, 0.8106], ["O", 0.6959, 0.3296, 0.966], ["O", 0.5387, 0.1365, 0.6863], ["O", 0.1086, 0.0124, 0.7036], ["N", 0.0134, 0.9926, 0.6352], ["O", 0.4964, 0.3817, 0.7795], ["B", 0.4448, 0.1058, 0.9488], ["O", 0.0098, 0.0108, 0.8216], ["La", 0.2114, 0.156, 0.788], ["La", 0.3237, 0.6655, 0.8546], ["O", 0.1572, 0.832, 0.9641], ["O", 0.5537, 0.628, 0.8586], ["O", 0.3437, 0.6667, 0.6313]]}, "structure_after_r2scan": {"lattice_angstrom": [[9.228, 5.328, 0.0], [-9.228, 5.328, 0.0], [0.0, 0.0, 46.216]], "sites_fractional": [["Si", 0.99, 0.4902, 0.5929], ["Si", 0.1567, 0.8199, 0.5944], ["Si", 0.0037, 0.996, 0.5982], ["Si", 0.1659, 0.3312, 0.5936], ["Si", 0.3367, 0.6649, 0.5955], ["Si", 0.3428, 0.179, 0.5949], ["Si", 0.5297, 0.5079, 0.5911], ["Si", 0.6685, 0.8387, 0.5928], ["Si", 0.4907, 0.9961, 0.5945], ["Si", 0.6663, 0.3352, 0.583], ["Si", 0.8066, 0.6484, 0.5919], ["Si", 0.8335, 0.1598, 0.595], ["C", 0.1648, 0.6579, 0.5807], ["C", 0.326, 0.9977, 0.5812], ["C", 0.1681, 0.1656, 0.5811], ["C", 0.3423, 0.4992, 0.5822], ["C", 0.4974, 0.8341, 0.5803], ["C", 0.5013, 0.3339, 0.576], ["C", 0.667, 0.6782, 0.5755], ["C", 0.8382, 0.0005, 0.5798], ["C", 0.6646, 0.1643, 0.5811], ["C", 0.8333, 0.5, 0.5769], ["C", 0.9906, 0.8228, 0.582], ["C", 0.9974, 0.3288, 0.5799], ["Si", 0.1669, 0.6649, 0.5393], ["Si", 0.3308, 0.9989, 0.5397], ["Si", 0.166, 0.1653, 0.5398], ["Si", 0.3362, 0.5003, 0.5396], ["Si", 0.4987, 0.833, 0.5392], ["Si", 0.4986, 0.3331, 0.5364], ["Si", 0.667, 0.6699, 0.5367], ["Si", 0.8359, 0.0005, 0.5394], ["Si", 0.6663, 0.1654, 0.5381], ["Si", 0.8347, 0.5015, 0.5367], ["Si", 0.9971, 0.8314, 0.5399], ["Si", 0.9997, 0.3315, 0.539], ["C", 0.1667, 0.5, 0.525], ["C", 0.3333, 0.8333, 0.525], ["C", 0.1667, 1.0, 0.525], ["C", 0.3333, 0.3333, 0.525], ["C", 0.5, 0.6667, 0.525], ["C", 0.5, 0.1667, 0.525], ["C", 0.6667, 0.5, 0.525], ["C", 0.8333, 0.8333, 0.525], ["C", 0.6667, 1.0, 0.525], ["C", 0.8333, 0.3333, 0.525], ["C", 0.0, 0.6667, 0.525], ["C", 0.0, 0.1667, 0.525], ["Si", 0.1667, 0.5, 0.484], ["Si", 0.3333, 0.8333, 0.484], ["Si", 0.1667, 1.0, 0.484], ["Si", 0.3333, 0.3333, 0.484], ["Si", 0.5, 0.6667, 0.484], ["Si", 0.5, 0.1667, 0.484], ["Si", 0.6667, 0.5, 0.484], ["Si", 0.8333, 0.8333, 0.484], ["Si", 0.6667, 1.0, 0.484], ["Si", 0.8333, 0.3333, 0.484], ["Si", 0.0, 0.6667, 0.484], ["Si", 0.0, 0.1667, 0.484], ["C", 0.1667, 0.6667, 0.4704], ["C", 0.3333, 0.0, 0.4704], ["C", 0.1667, 0.1667, 0.4704], ["C", 0.3333, 0.5, 0.4704], ["C", 0.5, 0.8333, 0.4704], ["C", 0.5, 0.3333, 0.4704], ["C", 0.6667, 0.6667, 0.4704], ["C", 0.8333, 0.0, 0.4704], ["C", 0.6667, 0.1667, 0.4704], ["C", 0.8333, 0.5, 0.4704], ["C", 0.0, 0.8333, 0.4704], ["C", 0.0, 0.3333, 0.4704], ["Si", 0.1667, 0.6667, 0.4295], ["Si", 0.3333, 0.0, 0.4295], ["Si", 0.1667, 0.1667, 0.4295], ["Si", 0.3333, 0.5, 0.4295], ["Si", 0.5, 0.8333, 0.4295], ["Si", 0.5, 0.3333, 0.4295], ["Si", 0.6667, 0.6667, 0.4295], ["Si", 0.8333, 0.0, 0.4295], ["Si", 0.6667, 0.1667, 0.4295], ["Si", 0.8333, 0.5, 0.4295], ["Si", 0.0, 0.8333, 0.4295], ["Si", 0.0, 0.3333, 0.4295], ["C", 1.0, 0.5, 0.416], ["C", 0.1667, 0.8333, 0.416], ["C", 0.0, 0.0, 0.416], ["C", 0.1667, 0.3333, 0.416], ["C", 0.3333, 0.6667, 0.416], ["C", 0.3333, 0.1667, 0.416], ["C", 0.5, 0.5, 0.416], ["C", 0.6667, 0.8333, 0.416], ["C", 0.5, 1.0, 0.416], ["C", 0.6667, 0.3333, 0.416], ["C", 0.8333, 0.6667, 0.416], ["C", 0.8333, 0.1667, 0.416], ["Si", 1.0, 0.5, 0.375], ["Si", 0.1667, 0.8333, 0.375], ["Si", 0.0, 0.0, 0.375], ["Si", 0.1667, 0.3333, 0.375], ["Si", 0.3333, 0.6667, 0.375], ["Si", 0.3333, 0.1667, 0.375], ["Si", 0.5, 0.5, 0.375], ["Si", 0.6667, 0.8333, 0.375], ["Si", 0.5, 1.0, 0.375], ["Si", 0.6667, 0.3333, 0.375], ["Si", 0.8333, 0.6667, 0.375], ["Si", 0.8333, 0.1667, 0.375], ["C", 0.1667, 0.6667, 0.3614], ["C", 0.3333, 0.0, 0.3614], ["C", 0.1667, 0.1667, 0.3614], ["C", 0.3333, 0.5, 0.3614], ["C", 0.5, 0.8333, 0.3614], ["C", 0.5, 0.3333, 0.3614], ["C", 0.6667, 0.6667, 0.3614], ["C", 0.8333, 0.0, 0.3614], ["C", 0.6667, 0.1667, 0.3614], ["C", 0.8333, 0.5, 0.3614], ["C", 0.0, 0.8333, 0.3614], ["C", 0.0, 0.3333, 0.3614], ["H", 0.1667, 0.6667, 0.3382], ["H", 0.3333, 0.0, 0.3382], ["H", 0.1667, 0.1667, 0.3382], ["H", 0.3333, 0.5, 0.3382], ["H", 0.5, 0.8333, 0.3382], ["H", 0.5, 0.3333, 0.3382], ["H", 0.6667, 0.6667, 0.3382], ["H", 0.8333, 0.0, 0.3382], ["H", 0.6667, 0.1667, 0.3382], ["H", 0.8333, 0.5, 0.3382], ["H", 0.0, 0.8333, 0.3382], ["H", 0.0, 0.3333, 0.3382], ["Si", 0.998, 0.498, 0.01], ["Si", 0.1635, 0.836, 0.9988], ["Si", 0.0036, 0.0058, 0.999], ["Si", 0.1662, 0.3431, 0.0005], ["Si", 0.3344, 0.6676, 0.0], ["Si", 0.3416, 0.1672, 0.9982], ["Si", 0.496, 0.5002, 0.996], ["Si", 0.6698, 0.8329, 0.9985], ["Si", 0.4986, 0.0012, 0.9999], ["Si", 0.6698, 0.3294, 0.0006], ["Si", 0.8314, 0.6665, 0.9984], ["Si", 0.8324, 0.1635, 0.0014], ["C", 0.1658, 0.668, 0.0135], ["C", 0.3316, 0.9978, 0.0135], ["C", 0.1723, 0.1732, 0.0117], ["C", 0.3345, 0.5033, 0.0138], ["C", 0.5019, 0.8354, 0.0124], ["C", 0.5038, 0.3359, 0.0125], ["C", 0.6652, 0.6647, 0.0124], ["C", 0.835, 0.999, 0.0137], ["C", 0.6658, 0.1636, 0.0144], ["C", 0.8325, 0.5012, 0.014], ["C", 0.9981, 0.8347, 0.0127], ["C", 0.9972, 0.3314, 0.0157], ["Si", 0.1672, 0.6676, 0.0553], ["Si", 0.3327, 1.0, 0.0541], ["Si", 0.1687, 0.1682, 0.0534], ["Si", 0.3349, 0.5006, 0.0541], ["Si", 0.5011, 0.8338, 0.0538], ["Si", 0.5002, 0.3339, 0.0535], ["Si", 0.6661, 0.6662, 0.0534], ["Si", 0.8331, 0.9987, 0.0542], ["Si", 0.6654, 0.1651, 0.0547], ["Si", 0.832, 0.5004, 0.0555], ["Si", 0.9991, 0.8341, 0.0537], ["Si", 0.9995, 0.332, 0.0561], ["C", 0.1667, 0.5, 0.068], ["C", 0.3333, 0.8333, 0.068], ["C", 0.1667, 1.0, 0.068], ["C", 0.3333, 0.3333, 0.068], ["C", 0.5, 0.6667, 0.068], ["C", 0.5, 0.1667, 0.068], ["C", 0.6667, 0.5, 0.068], ["C", 0.8333, 0.8333, 0.068], ["C", 0.6667, 1.0, 0.068], ["C", 0.8333, 0.3333, 0.068], ["C", 0.0, 0.6667, 0.068], ["C", 0.0, 0.1667, 0.068], ["Si", 0.1667, 0.5, 0.109], ["Si", 0.3333, 0.8333, 0.109], ["Si", 0.1667, 1.0, 0.109], ["Si", 0.3333, 0.3333, 0.109], ["Si", 0.5, 0.6667, 0.109], ["Si", 0.5, 0.1667, 0.109], ["Si", 0.6667, 0.5, 0.109], ["Si", 0.8333, 0.8333, 0.109], ["Si", 0.6667, 1.0, 0.109], ["Si", 0.8333, 0.3333, 0.109], ["Si", 0.0, 0.6667, 0.109], ["Si", 0.0, 0.1667, 0.109], ["C", 0.1667, 0.6667, 0.1226], ["C", 0.3333, 0.0, 0.1226], ["C", 0.1667, 0.1667, 0.1226], ["C", 0.3333, 0.5, 0.1226], ["C", 0.5, 0.8333, 0.1226], ["C", 0.5, 0.3333, 0.1226], ["C", 0.6667, 0.6667, 0.1226], ["C", 0.8333, 0.0, 0.1226], ["C", 0.6667, 0.1667, 0.1226], ["C", 0.8333, 0.5, 0.1226], ["C", 0.0, 0.8333, 0.1226], ["C", 0.0, 0.3333, 0.1226], ["Si", 0.1667, 0.6667, 0.1635], ["Si", 0.3333, 0.0, 0.1635], ["Si", 0.1667, 0.1667, 0.1635], ["Si", 0.3333, 0.5, 0.1635], ["Si", 0.5, 0.8333, 0.1635], ["Si", 0.5, 0.3333, 0.1635], ["Si", 0.6667, 0.6667, 0.1635], ["Si", 0.8333, 0.0, 0.1635], ["Si", 0.6667, 0.1667, 0.1635], ["Si", 0.8333, 0.5, 0.1635], ["Si", 0.0, 0.8333, 0.1635], ["Si", 0.0, 0.3333, 0.1635], ["C", 1.0, 0.5, 0.1769], ["C", 0.1667, 0.8333, 0.1769], ["C", 0.0, 0.0, 0.1769], ["C", 0.1667, 0.3333, 0.1769], ["C", 0.3333, 0.6667, 0.1769], ["C", 0.3333, 0.1667, 0.1769], ["C", 0.5, 0.5, 0.1769], ["C", 0.6667, 0.8333, 0.1769], ["C", 0.5, 1.0, 0.1769], ["C", 0.6667, 0.3333, 0.1769], ["C", 0.8333, 0.6667, 0.1769], ["C", 0.8333, 0.1667, 0.1769], ["Si", 1.0, 0.5, 0.2179], ["Si", 0.1667, 0.8333, 0.2179], ["Si", 0.0, 0.0, 0.2179], ["Si", 0.1667, 0.3333, 0.2179], ["Si", 0.3333, 0.6667, 0.2179], ["Si", 0.3333, 0.1667, 0.2179], ["Si", 0.5, 0.5, 0.2179], ["Si", 0.6667, 0.8333, 0.2179], ["Si", 0.5, 1.0, 0.2179], ["Si", 0.6667, 0.3333, 0.2179], ["Si", 0.8333, 0.6667, 0.2179], ["Si", 0.8333, 0.1667, 0.2179], ["C", 0.1667, 0.6667, 0.2316], ["C", 0.3333, 0.0, 0.2316], ["C", 0.1667, 0.1667, 0.2316], ["C", 0.3333, 0.5, 0.2316], ["C", 0.5, 0.8333, 0.2316], ["C", 0.5, 0.3333, 0.2316], ["C", 0.6667, 0.6667, 0.2316], ["C", 0.8333, 0.0, 0.2316], ["C", 0.6667, 0.1667, 0.2316], ["C", 0.8333, 0.5, 0.2316], ["C", 0.0, 0.8333, 0.2316], ["C", 0.0, 0.3333, 0.2316], ["H", 0.1667, 0.6667, 0.2547], ["H", 0.3333, 0.0, 0.2547], ["H", 0.1667, 0.1667, 0.2547], ["H", 0.3333, 0.5, 0.2547], ["H", 0.5, 0.8333, 0.2547], ["H", 0.5, 0.3333, 0.2547], ["H", 0.6667, 0.6667, 0.2547], ["H", 0.8333, 0.0, 0.2547], ["H", 0.6667, 0.1667, 0.2547], ["H", 0.8333, 0.5, 0.2547], ["H", 0.0, 0.8333, 0.2547], ["H", 0.0, 0.3333, 0.2547], ["B", 0.551, 0.6916, 0.7109], ["La", 0.6978, 0.8176, 0.8238], ["O", 0.2627, 0.4406, 0.8979], ["N", 0.3941, 0.2285, 0.6303], ["O", 0.168, 0.5156, 0.8048], ["B", 0.7641, 0.9875, 0.6427], ["O", 0.111, 0.0391, 0.898], ["O", 0.1168, 0.3026, 0.779], ["O", 0.8642, 0.4262, 0.9147], ["La", 0.7015, 0.5913, 0.7582], ["O", 0.4789, 0.1188, 0.9194], ["O", 0.5537, 0.6569, 0.6823], ["O", 0.582, 0.8314, 0.7173], ["La", 0.8862, 0.8459, 0.9296], ["La", 0.6492, 0.2699, 0.6487], ["O", 0.9683, 0.5358, 0.7079], ["O", 0.2465, 0.3534, 0.8234], ["O", 0.4656, 0.7519, 0.8113], ["O", 0.7658, 0.4883, 0.6777], ["La", 0.2443, 0.9153, 0.8891], ["O", 0.0079, 0.7321, 0.9046], ["O", 0.27, 0.2341, 0.6885], ["N", 0.6783, 0.8473, 0.6298], ["La", 0.2449, 0.0089, 0.6566], ["O", 0.6485, 0.4575, 0.8726], ["O", 0.1469, 0.3641, 0.9664], ["O", 0.016, 0.2543, 0.9046], ["O", 0.1476, 0.7963, 0.6295], ["La", 0.246, 0.4011, 0.7296], ["B", 0.206, 0.1303, 0.71], ["La", 0.8609, 0.9584, 0.7326], ["La", 0.2066, 0.2395, 0.9369], ["O", 0.3206, 0.6728, 0.9652], ["La", 0.7496, 0.1748, 0.9276], ["O", 0.7087, 0.8219, 0.7722], ["La", 0.0536, 0.135, 0.8602], ["O", 0.7504, 0.6176, 0.8112], ["O", 0.7832, 0.9744, 0.6732], ["B", 0.8212, 0.4834, 0.7038], ["N", 0.3643, 0.1617, 0.9612], ["B", 0.6162, 0.5678, 0.8767], ["O", 0.2731, 0.7226, 0.9056], ["B", 0.4351, 0.1016, 0.8271], ["O", 0.732, 0.4098, 0.7276], ["O", 0.8279, 0.7399, 0.716], ["B", 0.1788, 0.3908, 0.8026], ["O", 0.9452, 0.4665, 0.6271], ["B", 0.629, 0.1395, 0.7931], ["N", 0.0174, 0.5965, 0.7766], ["La", 0.9173, 0.5384, 0.8734], ["La", 0.6163, 0.4258, 0.9333], ["O", 0.2615, 0.1736, 0.7375], ["N", 0.663, 0.5412, 0.6208], ["O", 0.0739, 0.4365, 0.8691], ["O", 0.4975, 0.0191, 0.9637], ["B", 0.1169, 0.3828, 0.8919], ["La", 0.9088, 0.342, 0.749], ["La", 0.4994, 0.1749, 0.7353], ["La", 0.4742, 0.8166, 0.7649], ["O", 0.4875, 0.0066, 0.6299], ["O", 0.2586, 0.8112, 0.6867], ["B", 0.6826, 0.9284, 0.8812], ["La", 0.3904, 0.4471, 0.6525], ["O", 0.8302, 0.6505, 0.9629], ["O", 0.1638, 0.3428, 0.6288], ["La", 0.1193, 0.7853, 0.7321], ["O", 0.8473, 0.1693, 0.9669], ["O", 0.3478, 0.945, 0.7529], ["N", 0.6774, 0.13, 0.7675], ["La", 0.0942, 0.614, 0.9407], ["O", 0.5449, 0.843, 0.8715], ["N", 0.4819, 0.4971, 0.9591], ["O", 0.2294, 0.599, 0.7556], ["N", 0.8132, 0.1342, 0.6323], ["O", 0.2256, 0.468, 0.6835], ["O", 0.6752, 0.8309, 0.9634], ["La", 0.1204, 0.5926, 0.6615], ["O", 0.7138, 0.9421, 0.9102], ["La", 0.8008, 0.7471, 0.6617], ["O", 0.0153, 0.0173, 0.9637], ["La", 0.4984, 0.8687, 0.6692], ["O", 0.0394, 0.8975, 0.7668], ["N", 0.5732, 0.1489, 0.8187], ["La", 0.5175, 0.3964, 0.8246], ["O", 0.6586, 0.6445, 0.902], ["O", 0.7973, 0.9981, 0.8618], ["N", 0.9878, 0.2199, 0.7209], ["O", 0.1436, 0.7378, 0.8494], ["B", 0.1376, 0.5768, 0.7792], ["La", 0.4837, 0.7056, 0.9295], ["O", 0.5018, 0.5899, 0.7326], ["La", 0.0173, 0.1905, 0.6671], ["N", 0.3143, 0.0964, 0.8351], ["La", 0.011, 0.7606, 0.8108], ["O", 0.6953, 0.3267, 0.966], ["O", 0.5318, 0.1262, 0.687], ["O", 0.103, 0.9924, 0.7029], ["N", 0.017, 0.9907, 0.6353], ["O", 0.5031, 0.3608, 0.7759], ["B", 0.4397, 0.0972, 0.9486], ["O", 0.9906, 0.9758, 0.8221], ["La", 0.1866, 0.1156, 0.788], ["La", 0.3166, 0.6411, 0.8539], ["O", 0.1526, 0.8222, 0.9639], ["O", 0.54, 0.5904, 0.8551], ["O", 0.3429, 0.6632, 0.6315]]}, "definitions": "The barrier for holes is the channel's valence edge less the insulator's, and that for electrons is the insulator's conduction edge less the channel's. By our own rule, the glass's valence edge passes over one filled level for every 20 anions, which in oxides usually puts it 0.2 to 0.7 eV under the highest, and with nitrogen can put it further. Its conduction edge passes over up to as many empty levels that are spread over fewer than ten atoms.", "run_times": ["r²SCAN and HSE06 on the channel's crystal (8 atoms): 8 s on 16 vCPUs (Intel Xeon).", "melt, quench and vibrations of the glass with PET-MAD, 6 runs (104 atoms): 1,012 to 1,452 s each on 4 vCPUs (Intel Xeon).", "r²SCAN relaxation of the glass in the DFT code, 6 runs (104 atoms): 184 to 1,135 s each on 16 vCPUs (AMD EPYC, Intel Xeon).", "levels of the glass in the DFT code, once with HSE06 and twice with dielectric-dependent PBE0, 6 runs (104 atoms): 271 to 829 s each on 16 vCPUs (AMD EPYC, Intel Xeon).", "melt and quench of the insulator on the channel with PET-MAD, 10 runs (274 atoms): 1,111 to 4,411 s each on 16 vCPUs (AMD EPYC).", "r²SCAN relaxation of the stack in the DFT code, 10 runs (370 atoms): 212 to 639 s each on 16 vCPUs (AMD EPYC, Intel Xeon)."]}